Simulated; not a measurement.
{"formula": "MgZrCu", "space_group": "P-62m", "property": "relaxed structure and formation energy", "method": {"name": "r²SCAN", "program": "dft", "known_error": "On alloys and other crystals with few anions or none in our tests, it missed measured formation enthalpies by 0.05 eV per atom and volumes by 1.5% on average. Its competing phases and elements may have used any of our builds. Put on one zero, their energies agreed within 0.13 meV per atom in nine of ten, but about one magnetic run in fifty ended in another state."}, "notes": ["A learned potential took the relaxation's first steps, and DFT finished it. No distortion of lower symmetry was looked for, except any that an order of spins or orbitals brings, so the crystal may be unstable against one.", "The hull is built from a list of measured and predicted phases of these elements, in the same method. Most of those were relaxed by a learned potential and then loosely by DFT, which in a few left the potential's cell as it was.", "In our tests the cohesive energies of 22 transition metals missed by 0.4 eV per atom on average, and a compound carries its elements' errors in proportion.", "The states at the Fermi level are averaged over about 0.1 eV.", "A label such as Cu1 counts that element's sites, in the structure's order.", "The formation energy is relative to hcp Mg, ω-Zr (lower in r²SCAN than its usual form) and fcc Cu.", "Our list of phases has no other structure of this formula, so none was compared.", "r²SCAN can give a metal moments that are too large, or that the real one lacks, and can choose the wrong order."], "structure": {"cell": {"a": 7.342, "c": 3.497}, "sites": [["Mg", "3f", 0.2547, 0, 0], ["Zr", "3g", 0.5927, 0, 0.5], ["Cu", "1b", 0, 0, 0.5], ["Cu", "2c", "1/3", "2/3", 0]], "relaxed_in": "r²SCAN", "before_relaxation": {"source": "a calculated one from the Alexandria database", "space_group": "P-62m", "cell": {"a": 7.394, "c": 3.501}, "sites": [["Mg", "3f", 0.2575, 0, 0], ["Zr", "3g", 0.5959, 0, 0.5], ["Cu", "1b", 0, 0, 0.5], ["Cu", "2c", "1/3", "2/3", 0]]}}, "values": {"formation_energy_eV_per_atom": -0.051, "energy_above_hull_meV_per_atom": 78, "cohesive_energy_eV_per_atom": 3.82, "band_gap_eV": 0.0, "states_at_fermi_level_per_eV_per_atom": 0.78, "unenhanced_sommerfeld_coefficient_mJ_per_K2_per_mol_of_atoms": 1.83, "density_g_per_cm3": 5.46, "volume_Å3_per_atom": 18.14, "magnetic_order": "ferromagnetic", "kind_of_order_is_decided_in_this_method": true, "net_moment_μB_per_formula_unit": 0.55, "dimensions_of_bonding": 3, "is_polar": false, "nearest_neighbours_Å": {"Mg–Cu": 2.56, "Zr–Cu": 2.83}, "neighbours": {"Mg": "4 Cu (2 at 2.56 and 2 at 2.78 Å) and 6 Zr (2 at 3.04 and 4 at 3.15 Å)", "Zr": "5 Cu (4 at 2.83 and 1 at 2.99 Å), 6 Mg (2 at 3.04 and 4 at 3.15 Å) and 2 Zr at 3.50 Å", "Cu1": "6 Mg at 2.56 Å and 3 Zr at 2.99 Å", "Cu2": "3 Mg at 2.78 Å and 6 Zr at 2.83 Å"}, "shortest_distances_of_other_pairs_Å": {"Mg–Mg": 3.24, "Cu–Cu": 3.5}, "lowest_mixture_of_other_formulas": [{"formula": "MgZrCu2", "space_group": "Fm-3m", "share_of_atoms": 0.667, "formation_energy_eV_per_atom": -0.182, "structure_is_by_analogy": true}, {"formula": "MgZr", "space_group": "P4/nmm", "share_of_atoms": 0.333, "formation_energy_eV_per_atom": -0.023, "structure_is_from": "OQMD"}], "energy_above_that_mixture_meV_per_atom": 78}, "run_times": {"relaxation_and_ground_state": ["The learned potential PET-MAD, first guess at the structure, which DFT may not use (9 atoms): 10 s on 4 vCPUs (AMD EPYC).", "r²SCAN single point, 9 runs (9 atoms): from 17 s (297 k-points, light settings) to 1.9 min (672 k-points, spin-polarised) on 4 vCPUs (Intel Xeon), summing to 7.2 min.", "r²SCAN single point, 5 runs (18 atoms, spin-polarised): from 15 s (162 k-points, light settings) to 73 s (336 k-points) on 16 vCPUs, summing to 4.5 min.", "r²SCAN relaxation (9 atoms, 275 k-points, spin-polarised, 6 steps): 26 s on 16 vCPUs (Intel Xeon).", "r²SCAN single point with band energies (9 atoms, 672 k-points, bands at 140 k-points, spin-polarised): 49 s on 16 vCPUs (Intel Xeon).", "Together these used 2.0 vCPU-hours."]}}